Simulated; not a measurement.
{"formula": "CaLaAgTe3", "space_group": "P2_1/m", "property": "point defect", "of": {"defect": "interstitial H"}, "method": {"name": "r²SCAN+rVV10 supercell at one k-point, searched from several starting structures in PBEsol, corrected for its size, and set against HSE06's band edges", "program": "VASP 6.6.1, with our DFT code for the band edges and the permittivity, and pydefect 0.10.1 for the correction", "known_error": "Hydrogen's levels were 0.07 eV from measured ones on average in eight semiconductors; formation energies were 0.5 eV off for Schottky and Frenkel pairs, nearly all in halides, and a like calculation of neutral oxygen vacancies was 0.8 eV off."}, "notes": ["Charges from +1 to −1 were calculated, in a supercell of 48 atoms whose images lie 11.7 Å apart. There, at one mean-value k-point, away from Γ, VASP relaxed eleven defect structures with PBEsol, and then, with r²SCAN+rVV10, the best at each charge that the defect held. A relaxation stops, often at its first step in the second functional, once it is predicted to gain under 4 meV more in the first or 8 meV in the second, and that gain is counted. One that runs out of steps may have up to 50 meV left. The size correction (after Kumagai and Oba) uses a static permittivity of 12.6 to 17.5 by axis.", "H₂ is taken as no richer than at 1000 K and 1 bar, and all else is at 0 K.", "Only its likeliest places were calculated, so a lower one may have been missed. Only the nearest neighbours are listed, so longer bonds may be left out.", "The remaining notes are on the crystal's structure and ground state.", "r²SCAN+rVV10 puts Cu's and Ag's filled d levels too high, so such a compound's gap is typically 0.6 to 1.1 eV too narrow, and can close.", "With spin–orbit coupling a gap in r²SCAN+rVV10 is usually too narrow, so it needn't be nearer the real one than the gap without."], "caution": "Some of these results are doubtful; see the notes after them.", "structure": {"cell": {"a": 8.944, "b": 4.37, "c": 9.805, "beta": 102.97}, "sites": [["Ag", "2e", 0.0803, 0.25, 0.0794], ["Ca", "2e", 0.6685, 0.25, 0.6651], ["La", "2e", 0.1865, 0.25, 0.7419], ["Te", "2e", 0.0867, 0.25, 0.3697], ["Te", "2e", 0.5815, 0.25, 0.3374], ["Te", "2e", 0.7459, 0.25, 0.9963]], "relaxed_in": "r²SCAN+rVV10", "starting_structure": "a calculated one from the Alexandria database"}, "values": {"host_band_gap_eV": 1.25, "stable_charges": [1, -1], "further_charges_may_be_stable": true, "transition_levels": [{"charges": "+1/-1", "above_valence_band_eV": 0.79, "below_conduction_band_eV": 0.47}], "formation_energy_with_fermi_level_at_valence_band_top_eV": {"+1": 1.13, "0": 1.99, "-1": 2.7}, "formation_energy_with_fermi_level_in_mid_gap_eV": 1.75, "growth_for_these_energies": {"favours_the_defect": "most", "chemical_potentials_from_elements_at_0_K_eV": {"H": -0.71}, "in_equilibrium_with": ["H₂ gas at 1000 K and 1 bar"]}, "capture_of_a_carrier": {"charge_before": -1, "captures": "hole", "zero_phonon_line_eV": 0.71, "relaxation_energy_eV": 0.43, "mean_phonon_energy_meV": 34, "huang_rhys_factor": null, "classical_barrier_to_nonradiative_capture_eV": 0.05, "emission_peak_if_radiative_eV": null, "emission_width_at_300_K_eV": null}}, "ground_state": {"method": "r²SCAN+rVV10", "program": "our DFT code", "energy_above_hull_meV_per_atom": 21, "magnetic_order": "none"}, "notes_on_the_results": {"notes": ["Aligned by the mean electrostatic potential, HSE06's valence-band top lies 0.23 eV below r²SCAN+rVV10's, and its conduction-band bottom 0.07 eV above r²SCAN+rVV10's, whose gap is 0.95 eV with the supercell's settings. These values leave out spin–orbit coupling, which narrows the ground state's gap by 0.20 eV. Unless it is said below, a deep level stays put while those edges move, so its depth changes by that edge's shift.", "The level (+1/−1) takes more than one electron at once, but there the charge 0 lies 0.07 eV higher, so near that a negative U isn't shown.", "At a charge of +1, it has 1 Te at 1.72 Å. At a charge of −1, it has 1 La at 2.19 Å, 1 Ca at 2.39 Å and 3 Ag at 2.41 to 2.59 Å.", "At a charge of −1 the defect can capture a hole from the valence-band top, which frees 0.71 eV. The atoms then move, by 5.8 amu^½ Å in mass-weighted distance, and give 0.43 eV to phonons, so the emission peaks at 0.29 eV. Of that relaxation, 0.08 eV is the correction for the cell's size, mostly for the ions' polarisation beyond it. The motion and its forces are only those within the cell. By the forces that set off that motion, the phonons' mean energy is 34 meV, and so the Huang–Rhys factor is 13. That makes the band 0.28 eV wide at half its height in the cold, and 0.37 eV at 300 K. The two states' parabolas cross 0.05 eV up, which is the classical barrier to capture without light. Any error in HSE06's gap passes into these energies. This capture is at the level (0/−1), 0.71 eV above the valence-band top and 0.54 eV below the conduction-band bottom. That isn't among the levels above, since the state at a charge of 0 misses being stable by 0.07 eV where it comes nearest. In that state, with one unpaired electron and 64% of the atoms' spin on two Te, one H and two Ag, it has 2 Ag at 1.86 to 1.95 Å and 1 La at 2.35 Å. Stiff modes rule the phonons' mean energy, and far softer ones the atoms' motion, so that Huang–Rhys factor can't be trusted. By these energies so much of what the capture frees goes to phonons that it would hardly give light, so its peak and width are only for information. In our tests in GaN, this method's emission peaks were 0.15 to 0.9 eV too low.", "Much of the conduction-band bottom lies on La, whose 4f levels r²SCAN+rVV10 misplaces, so the defect's levels are less sure than usual."]}, "run_times": {"this_property": ["Our DFT code, r²SCAN single point, 2 runs (12 atoms): 14 s (24 k-points) and 23 s (100 k-points) on 4 vCPUs (AMD EPYC).", "Our DFT code, r²SCAN single point with band energies, 2 runs (12 atoms, 72 k-points): 11 s (bands at 33 k-points) and 19 s (bands at 124 k-points) on 16 vCPUs (AMD EPYC).", "Our DFT code, r²SCAN single point with band energies, 2 runs (12 atoms): 15 s (48 k-points, bands at 4 k-points) and 20 s (72 k-points, bands at 22 k-points) on 4 vCPUs.", "Our DFT code, HSE06 single point with band energies (12 atoms, 48 k-points, bands at 3 k-points): 2.3 min on 32 vCPUs (Intel Xeon).", "Our DFT code, HSE06 single point (12 atoms, 48 k-points): 97 s on 32 vCPUs (Intel Xeon).", "Our DFT code, r²SCAN DFPT Γ-point phonons, permittivity and Born charges with their ground state (12 atoms, 72 k-points, further k-points of its own for the field's response): 1.9 min on 16 vCPUs (AMD EPYC).", "pydefect, finite-size charge corrections, 12 runs: 2 to 3 s each on 4 vCPUs, summing to 25 s.", "Its runs, timed or not, include those on the perfect crystal, and any on an element, but not those behind its hull of competing phases."]}}